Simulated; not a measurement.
{"fragment": "CH3COH", "formula": "C2H4O", "face": "Rh(111)", "about": "Part of a network of reactions for the thermal atomic layer deposition of Rh on itself. The slab was cut from the crystal at rev-vdW-DF2's lattice (a = 3.811 Å), and is 6.6 Å thick, with its lowest 50% of atoms held. In rev-vdW-DF2's tests of this slab with Cl, CO and an adatom, a finer k-mesh than the energies' moved an energy of adsorption by up to 0.01 eV (0.6%), a wider cell (where the site was the same) by 0.04 eV (2.1%), and more held layers by 0.06 eV (3.0%), where the percentages are of those energies' mean size. The clean slab has no moment in rev-vdW-DF2, but r²SCAN+rVV10 has a magnetic state that is 3 meV an atom lower, which isn't used.", "method": "Plane-wave PAW DFT. rev-vdW-DF2 made the structures and vibrations, from starts that learned potentials proposed, and r²SCAN+rVV10, optB88-vdW and RPBE are single points on those structures. optB88-vdW is close kin to rev-vdW-DF2, so their agreement shows little, and RPBE has no dispersion, so it binds large fragments too weakly. A star marks what is adsorbed. Each fragment is alone in its cell on a clean face, where a film that grows is crowded and rough. Energies are electronic, with no zero-point energy unless they say so. The slab is Rh64, with its lowest 32 atoms held, in a cell of 1.01 nm² by 25 Å, with a dipole correction. Its k-mesh is 2×2 shifted for structures and 3×3 shifted for energies, which are extrapolated from a Gaussian smearing of 0.2 eV. Each energy had a search for lower electronic states. rev-vdW-DF2's also tested for a magnet, and the other methods have spin only where it found one. Free molecules and solids were relaxed in rev-vdW-DF2 too, in cells and meshes of their own, and each method has one cutoff for them and the slab. Atoms count as bonded within 1.22 times the sum of their covalent radii plus 0.1 Å, and hollows of different stacking aren't told apart. Wavenumbers are with the slab held still, so by the reduced mass the stretch of a bond to one of its atoms is too low, by up to about half where that atom is much the lighter.", "search": "The learned potential PET-MAD relaxed 112 starts, which were made by docking it at random sites. It then tried 64 changes to the lowest. Another learned potential relaxed 144 more starts. DFT relaxed 4 of the proposed structures.", "known_errors": ["Against 9 binding energies of H, O and small molecules on Ru, Rh and Ir, derived from measurements, the mean absolute error was 0.33 eV (29% of the mean size) in rev-vdW-DF2, 0.49 (43%) in r²SCAN+rVV10, 0.33 (29%) in optB88-vdW and 0.29 (25%) in RPBE. In rev-vdW-DF2, all of them were too strong. RPBE's error is mostly that of NH₃ and two alkanes, which it binds too weakly or not at all. In rev-vdW-DF2, 7 differences between them of over 0.2 eV (0.61 on average) were 25% off, and 100% had the right sign. So rev-vdW-DF2 missed our pass mark (0.2 eV and 25%, with differences under 50% off and 85% right in sign). Trends between faces are barely tested. No measured case had a halogen, a precursor or a large ligand, or was on Mo or a compound.", "A random 75 early fragments were searched again, about three times as hard and from another seed. In rev-vdW-DF2 that found a state over 0.1 eV lower (3% of a mean formation energy) in 6 of them, by at most 0.8 eV. The larger ones among them had had about 50 to 65 starts on PET-MAD, where later ones have 112."], "first_starts_that_became_something_else_on_PET-MAD": {"CH3CO* + H*": 2, "CH2CO* + 2 H*": 1}, "formation_energy_eV": {"reaction": "2 CH4(g) + H2O(g) → CH3COH* + 3 H2(g)", "rev-vdW-DF2": 1.5, "r²SCAN+rVV10": 1.61, "optB88-vdW": 1.46, "RPBE": 2.43, "range": "0.97 eV, 55% of their mean size (0.15 eV without RPBE)", "signs": "agree"}, "in_rev-vdW-DF2": {"bonded": "C to 1 Rh", "bonds_to_the_slab_Å": {"C5–Rh(s)": [1.9]}, "own_bonds_Å": {"C1–H2": 1.1, "C1–H3": 1.1, "C1–H4": 1.1, "C1–C5": 1.5, "C5–O6": 1.32, "O6–H7": 1.0}, "bader_charge_e": 0.15, "bader_charges_e": {"C1": 0.01, "H2": 0.05, "H3": 0.05, "H4": 0.03, "C5": 0.55, "O6": -1.09, "H7": 0.55}, "work_function_eV": {"clean": 5.43, "with_it": 4.89}, "d_band_centre_of_the_bonded_atoms_when_clean_eV": -1.77, "largest_move_of_a_slab_atom_Å": 0.25, "wavenumbers_cm-1": "24 53 58 74 257 306 445 560 665 938 965 1009 1249 1296 1323 1400 1402 2919 2983 3021 3162", "poses_and_their_eV_above_it_on_the_structures_mesh": [["C to 1 Rh", 0.0], ["C to 2 Rh", 0.06], ["C to 2 Rh; O to 1 Rh", 0.06]], "structure_Å": "C1 0.00 0.00 3.08; H2 0.94 -0.02 3.66; H3 -0.84 -0.09 3.79; H4 -0.07 0.95 2.55; C5 -0.01 -1.17 2.15; O6 -0.02 -2.30 2.83; H7 -0.02 -3.06 2.19; Rh(s) -0.01 -1.09 0.25"}, "run_times": ["a search for a fragment's poses with the learned potential PET-MAD (71 atoms): 386 s on 16 vCPUs (AMD EPYC).", "relaxations with a learned potential, and not DFT (71 atoms): 10 s on one shared H100.", "rev-vdW-DF2 relaxation of a slab, 5 runs (64 to 71 atoms): 27 to 271 s each on 16 vCPUs (AMD EPYC).", "rev-vdW-DF2 single point on a slab, with a search for lower electronic states, 4 runs (64 to 71 atoms): 18 to 413 s each on 16 vCPUs (AMD EPYC).", "r²SCAN+rVV10 single point on a slab, with a search for lower electronic states, 2 runs (64 to 71 atoms): 101 to 177 s each on 16 vCPUs (AMD EPYC).", "optB88-vdW single point on a slab, with a search for lower electronic states, 2 runs (64 to 71 atoms): 40 to 77 s each on 16 vCPUs (AMD EPYC).", "RPBE single point on a slab, with a search for lower electronic states, 2 runs (64 to 71 atoms): 29 to 49 s each on 16 vCPUs (AMD EPYC).", "rev-vdW-DF2 force constants of an adsorbate by finite differences in the DFT code, 2 runs (71 atoms): 353 to 369 s each on 16 vCPUs (AMD EPYC)."]}